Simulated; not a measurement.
{"series": "Capture at the (+3/+2) level of Nb_Hf in monoclinic HfO₂, alone and with a neighbouring defect", "what_changes": "the neighbour", "about": "These values are gathered from the members' own records, and the series may have further members that aren't given here. A pair of members is compared in the methods that have both. The methods disagree on it if two put it in opposite orders, each by more than any stated margin, and it's otherwise too close to tell if one is within that margin. Signs are counted likewise. A percentage is null where the mean size is within the margin. Agreement between methods doesn't show that they're right.", "quantities": [{"quantity": "the level above the valence band, in eV", "methods_and_checks": ["DFT, in supercells of 120 to 224 sites, with the screened hybrid HSE06, r²SCAN with 1/ε∞ of exact exchange (DD-r²SCAN), the middle-range hybrid HISS and plain r²SCAN. Each has its own band edges and its own curves, along the line between the two charges' minima. A small v is a vacancy. HSE06's levels passed their lab check, missing 55 measured ones, mostly in Si, Ge and GaN, by 0.13 eV on average (10% of the gap), while HISS's and r²SCAN's failed it. HSE06's differences within a host missed by 0.14 eV, nearly their own mean size, its only three in oxides were about 0.4 eV too shallow, and no gate oxide or silicon nitride was checked."], "members": [{"member": "Nb_Hf–v_O", "note": "It lies on site 2 of O's 2 kinds (3 Hf at a mean 2.08 Å in the crystal). Its own record has further notes.", "HSE06": 3.07, "DD-r²SCAN": 3.44, "HISS": 3.54, "r²SCAN": 2.28}, {"member": "Nb_Hf–S_O", "note": "It lies on site 2 of O's 2 kinds (3 Hf at a mean 2.08 Å in the crystal). +2 is never the stable charge. Its own record has further notes. In Nb_Hf–S_O(+3), S has left its site. In Nb_Hf–S_O(+2), S has left its site.", "HSE06": 2.25, "DD-r²SCAN": 2.59, "HISS": 2.84, "r²SCAN": 1.32}], "agreement": {"margin": 0.03, "all methods": {"on_each_member's_sign": {"agree": 2, "disagree": 0}, "on_each_pair's_order": {"agree": 1, "disagree": 0}}, "DD-r²SCAN against HSE06": {"on_each_member's_sign": {"agree": 2, "disagree": 0}, "on_each_pair's_order": {"agree": 1, "disagree": 0}, "mean_difference": 0.355, "mean_absolute_difference_as_percent_of_the_mean_size": 13.3, "mean_absolute_difference_in_changes_between_members_as_percent_of_their_mean_size": 3.7}, "HISS against HSE06": {"on_each_member's_sign": {"agree": 2, "disagree": 0}, "on_each_pair's_order": {"agree": 1, "disagree": 0}, "mean_difference": 0.53, "mean_absolute_difference_as_percent_of_the_mean_size": 19.9, "mean_absolute_difference_in_changes_between_members_as_percent_of_their_mean_size": 14.6}, "r²SCAN against HSE06": {"on_each_member's_sign": {"agree": 2, "disagree": 0}, "on_each_pair's_order": {"agree": 1, "disagree": 0}, "mean_difference": -0.86, "mean_absolute_difference_as_percent_of_the_mean_size": 32.3, "mean_absolute_difference_in_changes_between_members_as_percent_of_their_mean_size": 17.1}}}, {"quantity": "the mean of the two charges' relaxation energies, in eV", "methods_and_checks": ["DFT, in supercells of 120 to 224 sites, with the screened hybrid HSE06, r²SCAN with 1/ε∞ of exact exchange (DD-r²SCAN), the middle-range hybrid HISS and plain r²SCAN. Each has its own band edges and its own curves, along the line between the two charges' minima. A small v is a vacancy. These missed their lab check: 20 in HSE06, mostly in GaN, were too large by 0.17 eV on average (53% of their mean), as an offset and not a factor, though changes within a host were good to 28%."], "members": [{"member": "Nb_Hf–v_O", "note": "It lies on site 2 of O's 2 kinds (3 Hf at a mean 2.08 Å in the crystal). Its own record has further notes.", "HSE06": 1.11, "DD-r²SCAN": 1.15, "HISS": 1.17, "r²SCAN": 1.05}, {"member": "Nb_Hf–S_O", "note": "It lies on site 2 of O's 2 kinds (3 Hf at a mean 2.08 Å in the crystal). +2 is never the stable charge. Its own record has further notes. In Nb_Hf–S_O(+3), S has left its site. In Nb_Hf–S_O(+2), S has left its site.", "HSE06": 2.0, "DD-r²SCAN": 2.08, "HISS": 2.15, "r²SCAN": 1.84}], "agreement": {"margin": 0.03, "all methods": {"on_each_member's_sign": {"agree": 2, "disagree": 0}, "on_each_pair's_order": {"agree": 1, "disagree": 0}}, "DD-r²SCAN against HSE06": {"on_each_member's_sign": {"agree": 2, "disagree": 0}, "on_each_pair's_order": {"agree": 1, "disagree": 0}, "mean_difference": 0.06, "mean_absolute_difference_as_percent_of_the_mean_size": 3.9, "mean_absolute_difference_in_changes_between_members_as_percent_of_their_mean_size": 4.5}, "HISS against HSE06": {"on_each_member's_sign": {"agree": 2, "disagree": 0}, "on_each_pair's_order": {"agree": 1, "disagree": 0}, "mean_difference": 0.105, "mean_absolute_difference_as_percent_of_the_mean_size": 6.8, "mean_absolute_difference_in_changes_between_members_as_percent_of_their_mean_size": 10.1}, "r²SCAN against HSE06": {"on_each_member's_sign": {"agree": 2, "disagree": 0}, "on_each_pair's_order": {"agree": 1, "disagree": 0}, "mean_difference": -0.11, "mean_absolute_difference_as_percent_of_the_mean_size": 7.1, "mean_absolute_difference_in_changes_between_members_as_percent_of_their_mean_size": 11.2}}}, {"quantity": "the classical barrier to capturing an electron, in eV, where the level is in the gap and the curves give one under 2.5", "methods_and_checks": ["DFT, in supercells of 120 to 224 sites, with the screened hybrid HSE06, r²SCAN with 1/ε∞ of exact exchange (DD-r²SCAN), the middle-range hybrid HISS and plain r²SCAN. Each has its own band edges and its own curves, along the line between the two charges' minima. A small v is a vacancy. These missed their lab check: half of 16 in HSE06 were 0.12 to 2.3 eV where the measured activation energy is under 0.09, so a high one doesn't show that the real capture is slow."], "members": [{"member": "Nb_Hf–v_O", "note": "It lies on site 2 of O's 2 kinds (3 Hf at a mean 2.08 Å in the crystal). Its own record has further notes. HSE06's, DD-r²SCAN's, HISS's and r²SCAN's rest on an extended curve."}, {"member": "Nb_Hf–S_O", "note": "It lies on site 2 of O's 2 kinds (3 Hf at a mean 2.08 Å in the crystal). +2 is never the stable charge. Its own record has further notes. In Nb_Hf–S_O(+3), S has left its site. In Nb_Hf–S_O(+2), S has left its site. DD-r²SCAN's and HISS's rest on an extended curve. In HSE06 and r²SCAN the carrier moves to other atoms on the way to the conduction band, and the curves follow it."}]}, {"quantity": "the classical barrier to capturing a hole, in eV, where the level is in the gap and the curves give one under 2.5", "methods_and_checks": ["DFT, in supercells of 120 to 224 sites, with the screened hybrid HSE06, r²SCAN with 1/ε∞ of exact exchange (DD-r²SCAN), the middle-range hybrid HISS and plain r²SCAN. Each has its own band edges and its own curves, along the line between the two charges' minima. A small v is a vacancy. These missed their lab check: half of 16 in HSE06 were 0.12 to 2.3 eV where the measured activation energy is under 0.09, so a high one doesn't show that the real capture is slow."], "members": [{"member": "Nb_Hf–v_O", "note": "It lies on site 2 of O's 2 kinds (3 Hf at a mean 2.08 Å in the crystal). Its own record has further notes."}, {"member": "Nb_Hf–S_O", "note": "It lies on site 2 of O's 2 kinds (3 Hf at a mean 2.08 Å in the crystal). +2 is never the stable charge. Its own record has further notes. In Nb_Hf–S_O(+3), S has left its site. In Nb_Hf–S_O(+2), S has left its site.", "HSE06": 0.0, "DD-r²SCAN": 0.01, "HISS": 0.01, "r²SCAN": 0.08}]}]}